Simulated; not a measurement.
{"material": "amorphous Ge₃₉Se₃₃S₂₈", "family": "infrared chalcogenide glasses", "design": {"base": "S", "second": "Ge", "second_percent": 39, "third": "Se", "third_percent": 33, "fourth": null, "fourth_percent": 0}, "nominal_atomic_percent": {"Ge": 39.0, "S": 28.0, "Se": 33.0}, "method": "One cell of this glass, which learned potentials quenched from the melt and DFT then relaxed. One cell's values scatter about the glass's. The melts were cooled under a load, which was chosen to bring six trial glasses near their measured densities. So fast a quench leaves more disorder than a real glass has, and the composition may really crystallise or unmix. VASP then calculated the cells in r²SCAN+rVV10 at one k-point, without spin. A cell counts as relaxed if no force is over 0.15 eV/Å. A learned potential proposes how the ions follow a strain or a field, and directions in which it slides are pinned. That can leave one cell's modulus a fifth too high. The moduli are Voigt's averages, an upper bound. Neighbours are counted within 0.4 Å of the sum of their covalent radii but not across four-membered rings, and their means are over the atoms. The mean bond length averages each kind of bond's median. The formation energy is from the elements' crystals and molecules, whose runs had their own cutoff and k-meshes, with no correction. The electrons' responses are plain r²SCAN's. The spectrum is of independent electrons on a finer mesh, with the empty bands raised by HSE06's shift. Tauc's line is fitted where α is 100,000 to 400,000 per cm. The index is at 1550 nm, from that spectrum alone. The index leaves out the defects' absorption, below the Tauc gap or under 0.25 eV in r²SCAN. A nearly gapless cell's index can be a fifth from the others'.", "check_against_measurements": {"summary": "Against measurements on chalcogenide films and glasses, this method's mean error, and its root-mean-square error in a change, were: density 3% low and 4% (32 cases, and 1 with no value); Young's modulus 14% low and 20% (32 cases); index 7% high and 11% (18 cases); dielectric constant κ 4% high and 24% (8 cases, and 2 with no value); Tauc gap 22% low and 29% (27 cases). Over amorphous materials of all sorts, they were 1% high and 2% for 50 bond lengths, and 1% high and 13% for 53 coordination numbers. Between like materials the Tauc gap did no better than predicting no change. There were too few cases to judge dielectric constant κ. No formation energy or thermal conductivity was compared.", "properties": {"density": {"bar": "met", "least_change_taken_as_resolved": "10%"}, "Young's modulus": {"bar": "missed, with an error in a change of 20%, against a bar of 13% and 44% for predicting no change", "least_change_taken_as_resolved": "22%"}, "refractive index": {"bar": "missed, with an error in a change of 11%, against a bar of 3.5% and 22% for predicting no change", "least_change_taken_as_resolved": "13%"}, "mean bond length": {"bar": "missed, with an error in a change of 2.7% among films, against a bar of 2% and 22% for predicting no change", "least_change_taken_as_resolved": "4%"}, "mean coordination number": {"bar": "missed, with an error in a change of 13% (15% among films), against a bar of 10% and 69% for predicting no change", "least_change_taken_as_resolved": "17%"}}, "failed": {"Tauc gap, between like materials": "an error in a change of 29%, against a bar of 9% and 24% for predicting no change"}}, "atoms_in_the_cell": {"Ge": 39, "S": 28, "Se": 33}, "density_g_per_cm3": 3.775, "youngs_modulus_gpa": 19.651, "mean_coordination": 2.76, "mean_bond_length_angstrom": 2.334, "formation_energy_ev_per_atom": -0.216, "static_dielectric_constant": 9.891, "refractive_index": 2.53, "tauc_gap_ev": 1.718, "bulk_modulus_gpa": 15.305, "shear_modulus_gpa": 7.64, "electronic_dielectric_constant": 6.216, "hse06_gap_between_levels_at_gamma_ev": 1.574, "failures": [], "structure_from_the_learned_potential": {"cubic_cell_side_angstrom": 13.996, "positions_angstrom": {"Ge": [[4.593, 0.175, 2.173], [4.191, 4.422, 10.426], [13.298, 2.398, 3.619], [1.27, 9.578, 0.009], [9.631, 6.352, 5.919], [5.641, 10.285, 8.988], [0.684, 4.499, 10.653], [2.452, 6.549, 4.919], [3.48, 7.389, 8.971], [5.962, 2.67, 10.393], [11.112, 13.612, 3.002], [10.714, 12.687, 10.242], [0.666, 11.76, 10.866], [12.137, 8.916, 6.469], [13.323, 1.426, 11.725], [11.053, 10.781, 13.899], [0.63, 10.514, 7.252], [12.644, 4.912, 12.051], [5.433, 12.072, 7.151], [8.423, 10.229, 12.291], [4.091, 8.463, 1.573], [8.846, 3.601, 6.905], [6.046, 1.556, 8.123], [12.932, 13.934, 8.257], [7.648, 4.053, 13.111], [12.996, 7.602, 0.1], [7.184, 13.451, 10.713], [9.781, 6.974, 12.85], [1.897, 3.296, 5.644], [2.94, 11.745, 1.93], [2.423, 13.416, 7.932], [5.034, 5.27, 6.856], [11.064, 1.304, 5.971], [5.602, 5.915, 1.423], [9.526, 12.255, 5.692], [7.933, 9.206, 6.662], [12.12, 1.845, 0.545], [6.368, 2.489, 1.844], [1.612, 5.702, 8.65]], "S": [[5.697, 5.101, 13.313], [3.821, 4.602, 4.935], [4.758, 12.407, 0.809], [12.698, 13.249, 11.651], [11.767, 13.23, 6.282], [11.746, 3.242, 2.207], [8.005, 7.623, 5.117], [9.372, 5.147, 0.042], [10.828, 8.225, 0.456], [3.19, 4.035, 8.42], [4.272, 2.137, 1.142], [5.215, 6.339, 9.993], [13.269, 5.412, 0.115], [12.663, 2.809, 5.718], [7.855, 2.147, 0.213], [13.413, 11.684, 8.786], [1.185, 3.463, 3.365], [3.22, 9.836, 3.105], [10.054, 1.984, 7.843], [2.71, 11.345, 6.956], [3.433, 6.321, 1.798], [0.75, 0.286, 6.833], [10.525, 10.482, 11.478], [7.908, 3.702, 10.9], [9.732, 0.991, 4.216], [7.11, 8.587, 8.635], [11.648, 7.098, 5.305], [6.807, 2.782, 6.411]], "Se": [[6.788, 4.558, 2.903], [5.444, 0.758, 11.662], [0.31, 2.316, 9.793], [6.422, 8.12, 1.699], [13.745, 8.463, 8.225], [4.04, 7.7, 6.657], [1.013, 11.855, 0.53], [8.639, 11.038, 0.46], [13.477, 10.393, 5.192], [6.606, 0.644, 3.289], [10.423, 11.432, 3.493], [0.661, 5.536, 6.484], [10.155, 10.128, 7.28], [0.332, 8.367, 1.856], [4.007, 1.027, 7.012], [2.48, 13.299, 10.27], [7.818, 7.944, 12.028], [13.859, 8.814, 12.25], [3.54, 9.519, 9.974], [2.535, 4.593, 12.137], [9.214, 0.03, 11.672], [10.659, 13.967, 0.688], [7.395, 13.509, 8.281], [11.337, 2.79, 12.317], [9.552, 4.316, 4.764], [3.526, 9.163, 13.405], [0.395, 1.651, 13.834], [6.732, 10.814, 5.48], [2.829, 13.461, 3.555], [9.115, 5.622, 8.124], [13.442, 0.059, 3.218], [11.227, 6.502, 11.027], [6.398, 11.215, 11.256]]}}, "structure_relaxed_by_dft": {"cubic_cell_side_angstrom": 14.073, "positions_angstrom": {"Ge": [[4.656, 0.166, 2.184], [4.156, 4.447, 10.287], [13.329, 2.443, 3.637], [1.016, 9.703, 0.227], [9.687, 6.256, 5.661], [5.93, 10.225, 9.125], [0.548, 4.918, 10.604], [2.633, 6.672, 4.941], [3.787, 7.374, 8.91], [5.866, 2.666, 10.437], [11.339, 13.55, 3.007], [10.849, 12.859, 10.408], [0.653, 11.85, 10.996], [12.219, 8.141, 6.841], [13.494, 1.604, 11.782], [10.991, 10.888, 0.238], [0.766, 10.214, 7.615], [12.143, 5.203, 11.389], [5.523, 12.011, 7.355], [8.388, 10.467, 12.561], [3.946, 8.514, 1.563], [8.94, 3.516, 6.872], [6.005, 1.509, 8.205], [13.028, 13.859, 8.364], [7.673, 4.197, 12.999], [12.843, 7.619, 0.013], [7.293, 13.598, 10.848], [9.772, 7.297, 12.737], [1.768, 3.461, 5.736], [2.883, 11.79, 2.147], [2.432, 13.417, 8.008], [5.078, 5.134, 6.882], [11.154, 1.152, 5.964], [5.539, 5.986, 1.303], [9.7, 12.101, 5.664], [8.083, 9.195, 6.694], [12.28, 1.773, 0.517], [6.42, 2.565, 1.733], [1.555, 6.296, 8.723]], "S": [[5.698, 5.212, 13.252], [3.777, 4.541, 4.948], [4.612, 12.425, 0.855], [12.888, 13.437, 11.701], [11.903, 13.166, 6.354], [11.861, 3.236, 2.136], [7.9, 7.533, 5.208], [9.497, 5.264, 13.676], [10.691, 8.26, 0.534], [3.315, 4.081, 8.257], [4.304, 2.12, 1.119], [5.486, 6.199, 9.857], [12.912, 5.498, 13.613], [12.642, 2.787, 5.747], [7.93, 2.319, 0.112], [13.513, 11.57, 8.941], [1.134, 3.548, 3.452], [3.142, 9.812, 3.21], [10.063, 1.815, 7.797], [2.661, 11.342, 7.056], [3.35, 6.34, 1.659], [0.767, 0.33, 7.006], [10.483, 10.779, 11.816], [7.856, 3.684, 10.815], [9.915, 0.851, 4.147], [7.353, 8.547, 8.716], [11.498, 7.181, 4.84], [6.84, 2.71, 6.501]], "Se": [[6.729, 4.657, 2.813], [5.509, 0.765, 11.787], [0.425, 2.526, 9.868], [6.282, 8.209, 1.686], [0.538, 8.525, 9.271], [4.251, 7.768, 6.587], [0.819, 11.932, 0.984], [8.531, 11.244, 0.662], [13.745, 9.706, 5.637], [6.764, 0.67, 3.115], [10.867, 11.32, 3.522], [0.744, 5.915, 6.503], [10.241, 10.092, 7.134], [0.169, 8.164, 1.848], [4.074, 0.839, 6.974], [2.544, 13.34, 10.336], [7.672, 8.234, 12.279], [13.615, 9.24, 12.512], [3.898, 9.437, 10.081], [2.547, 4.862, 11.974], [9.317, 0.285, 11.678], [10.824, 13.954, 0.744], [7.418, 13.582, 8.419], [11.446, 2.6, 12.504], [9.407, 4.12, 4.644], [3.256, 9.353, 13.549], [0.498, 1.609, 13.915], [6.753, 10.827, 5.617], [3.034, 13.526, 3.759], [9.509, 5.544, 7.968], [13.623, 0.11, 3.298], [11.198, 7.497, 10.905], [6.452, 11.4, 11.411]]}}, "run_times": ["melt and quench on a learned NEP in LAMMPS, and an anneal on PET-MAD-S 1.6, 6 runs (100 atoms): 752 to 853 s each on 4 vCPUs (Intel Xeon).", "r²SCAN+rVV10 relaxation in VASP, 6 runs (100 atoms): 675 to 4,559 s each on 16 vCPUs (AMD EPYC, Intel Xeon).", "r²SCAN response to a field in VASP, 4 runs (100 atoms): 1,531 to 2,299 s each on 16 vCPUs (AMD EPYC).", "r²SCAN+rVV10 force constants in VASP, 4 runs (100 atoms): 506 to 708 s each on 16 vCPUs (AMD EPYC).", "r²SCAN+rVV10 elastic constants in VASP, 4 runs (100 atoms): 694 to 2,255 s each on 16 vCPUs (AMD EPYC).", "HSE06 levels in VASP, 4 runs (100 atoms): 159 to 195 s each on 16 vCPUs (AMD EPYC, Intel Xeon).", "r²SCAN optical spectrum in VASP, 4 runs (100 atoms): 378 to 766 s each on 16 vCPUs (AMD EPYC, Intel Xeon).", "r²SCAN+rVV10 elastic constants in VASP, with no result, 2 runs: 1,017 to 1,359 s each on 16 vCPUs (AMD EPYC)."]}